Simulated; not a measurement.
{"title": "A matched pair for the selective deposition of HfO₂: HfCl₄, with BuSH as the inhibitor, on W(110) and on Si₃N₄", "precursor": "HfCl₄ [hafnium tetrachloride]", "inhibitor": "BuSH [butanethiol]", "co-reactant": "H₂O [water]", "series": ["Selective deposition: each precursor, after BuSH [butanethiol], on two surfaces. The first is bare W(110), and the second is amorphous Si₃N₄ with 4.3 NH₂ and 4.3 NH per nm²", "Selective deposition: HfCl₄ [hafnium tetrachloride], after each inhibitor, on two surfaces. The first is bare W(110), and the second is amorphous Si₃N₄ with 4.3 NH₂ and 4.3 NH per nm²"], "method": "Plane-wave PAW DFT, on periodic slabs. Learned potentials quenched any glass and proposed the poses and paths, and r²SCAN+rVV10 refined the lowest, so it gives the structures, bond lengths and charges. The other functionals' energies are single points on those structures, with hybrids only where the slab has a gap. A lower pose or path may exist, and only a few sorts of first reaction were searched. On a layer those were up to three sorts at what is left of the surface, and one attack on the inhibitor.", "known_errors": "Such calculations failed our test of whether they predict a measured selectivity. A kinetic rule, which we fixed beforehand, turned their energies into a call of growth on one surface, on the other, or with no selectivity. It was right for 22 of 50 published cases (44%), where always saying “no selectivity” is right for 25. Of the 25 selective cases it got 6 and had 3 backwards, and it called 9 of the other 25 selective. Where all the functionals agreed it was right for 19 of 38. On 24 further cases it got 11, as does that same guess. This tests the slabs, the energies and that rule together, and says nothing of any one energy's accuracy. The simpler comparisons of rates that are given here weren't tested themselves, and neither they nor the methods' agreement should be read as a forecast of whether or where a film grows. Each surface is one small, ideal patch, which is taken to stay as it is. A rate is that of the most reactive site that was found, however scarce, so a face with few such sites can seem as reactive as one with many. Steps, grain boundaries, dirt, later reactions, the precursor's decomposition in the gas and the growth of nuclei are left out, so a ratio of first steps' rates isn't a film's selectivity. This method's transition states missed our check against measurements: r²SCAN+rVV10 put 18 of 19, mostly of small molecules on silicon and metals, lower against the gas than experiments do, and was off by 0.38 eV on average (76% of their mean size, or 3.7 decades in a rate at 250 °C), and rev-vdW-DF2 by 0.30 eV (59%). A second check judged r²SCAN+rVV10's mean errors by pass marks that we fixed beforehand. Its measurements are mostly of small molecules, and its desorptions mostly of weakly bound ones, near 200 K. The 55 free-energy barriers to desorption from metals were 22% off, mostly too high, which passes, but is no better than guessing one value for all (rev-vdW-DF2 was 30% off, mostly too low, and misses). Without Au and Ag r²SCAN+rVV10's error is 32%, which would miss. The 31 on bare oxides and graphite were 18% off, which passes (rev-vdW-DF2 was 29% off, and misses). The 20 prefactors of desorption were 1.5 decades off, mostly too high, which only just passes, but is no better than guessing one value for all. The 16 free-energy barriers to a first reaction on metals were 26% off, mostly too low, which misses (rev-vdW-DF2 was 26% off, mostly too low, and misses). The 14 free-energy barriers to a layer's decomposition on metals were 51% off, mostly too high, which misses, and is no better than guessing one value for all (rev-vdW-DF2 was 50% off, and misses). The worst was four times too high, in a perfect layer that left its fragments no free site, and 3 more layers gave no value. The 10 chances that a precursor reacts at a collision were 4.2 decades off, too high in 8, which misses, and is no better than guessing one value for all (rev-vdW-DF2 was 4.0 decades off, too high in 8, and misses). About half of those references are our estimates from the dose that saturates a face, whereas the calculation is for its best site. The 12 chances that H₂ or CH₄ reacts at a collision with a metal were 1.6 decades off, too high in 12, which passes (rev-vdW-DF2 was 1.0 decades off, too high in 10, and passes). The 43 full layers' densities were 27% off, which misses. On metals the outcome was right for 42 of 43 molecules that react on heating, and 18 of 27 that leave whole, which misses. Another 5 of its slowest cases hadn't ended. No rate was checked for a precursor of Mo, Ru or Hf, on a native oxide, or for any precursor on a layer. The Si₃N₄ slab isn't in its lowest form. The values here count from the slab as it was prepared, unless they say otherwise.", "definitions": "Energies are electronic ones, in eV, with no zero-point term. A binding energy, a top and a reaction energy count from the surface and the molecule apart, and are negative where they lie lower. A reaction's top is its highest saddle, or what stands in for one, and its products may lie higher still. Its barrier is that top above the whole molecule's bound state, as it's given. No barrier was searched between that state and the gas or a path's start, so the desorption barrier is taken as the binding's size. A reaction's values are those of the site where its path was followed, and its product may lie lower at another. A table of the fastest reaction's rates takes each method's own fastest at each temperature. But on a layer each reaction's way in from the gas was followed too, and gives the top where it's the harder step. A layer's loss counts from the intact layer, with any co-reactant apart. It's that of one of the better-held molecules, so a weaker one may go sooner, and the last ones later. A method that has no value for it is given r²SCAN+rVV10's in the fates. Those and the uptakes are a freshly dosed layer's, before any co-reactant. A star marks what is bound to the surface, and ·H a molecule or ligand that has taken up a hydrogen.", "rates": {"about": "Rates are by transition-state theory, from each named method's energies on r²SCAN+rVV10's structures, with a value for each temperature. The spread is the range of the methods' logarithms. rev-vdW-DF2 and optB88-vdW are close kin, so their agreement shows little. Gases are ideal, with their translation, rigid rotation, symmetry number and spin. Calculated vibrations are r²SCAN+rVV10's harmonic ones, of the whole molecule and of the surface's light atoms that it engages. A small imaginary one counts as real, and any under 50 cm⁻¹ is raised to that. Vibrations from the clean face are r²SCAN+rVV10's harmonic ones for the same sort of state without the inhibitor, so they leave out any entropy that crowding takes. Estimated vibrations come from a rule of ours, which turns a gas's rigid motions into soft vibrations and is fitted to calculated ones, so their prefactors are only typical ones. On 919 calculated states, most of them outside that fit, it misses the free energy's thermal part by 12% on average (about 13-fold in a rate at 280 °C), and by far more with bulky ligands, so it's shifted to match a like calculated state where there is one. Every site is taken to cover 0.2 nm², to match the calculated one, to ignore its neighbours and to trap each molecule that strikes it while it's empty. Desorption follows from that by detailed balance. “At once” marks a constant over kT/h, about 10¹³ s⁻¹, where this theory fails and no spread is given. A reaction's rate is how fast an unreacted site is converted for good, if that were its only reaction. A product can fall back until its by-product leaves, or until a further step uses it up, which is assumed to take a second. Only the time that a site spends unreacted is counted, so a rate can exceed that step's. A reaction with no barrier, whose product lies below the bound molecule, is taken straight from the gas, with no wait as that molecule, so its rate is an upper limit. A layer's group that leaves as a molecule counts as lost only once it's in the gas. An H atom that splits off an arriving molecule on a metal is assumed not to return. The rate includes the wait for a molecule, so it can't exceed the collisions, and methods that all reach that limit may still differ on the barrier. Tunnelling, other conformers and a weakly bound molecule's free gliding are left out, so the spread isn't the whole error. These are single steps on an ideal face, and not rates of growth.", "celsius": [150, 250, 350], "pressures_Pa": {"precursor": 10, "inhibitor": 100, "co-reactant": 100}}, "surfaces": {"W(110)": {"is": "bare W(110)", "work_function_eV": {"r²SCAN+rVV10": 4.99}}, "Si₃N₄": {"is": "amorphous Si₃N₄ with 4.3 NH₂ and 4.3 NH per nm²", "note": "This is one patch of 1.2 nm² of one glass, whose sites differ from each other and from other patches'. Its top has tetrahedra that share an edge, which may be unusually reactive.", "slab's_band_edges_from_the_vacuum_eV": {"r²SCAN+rVV10": {"highest_filled": -4.53, "lowest_empty": -0.76}, "HSE06-D3(BJ)": {"highest_filled": -5.15, "lowest_empty": -0.75}}}}, "precursor_on_the_clean_surfaces": {"W(110)": {"cell": "1.13 nm², 64 atoms before the gas, 3×3 k-points and 510 eV", "whole_molecule": {"held_by": "4 bonds between its Hf and the face's W and 3 bonds between its Cl and the face's W", "shortest_distances_Å": {"its Hf to the face's W": 2.76, "its Cl to the face's W": 2.51}, "its_most_stretched_bond": "Hf–Cl, by 10%", "bader_charge_of_the_bound_molecule_e": -0.65, "binding_energy_eV": {"r²SCAN+rVV10": -3.09, "rev-vdW-DF2": -2.74, "optB88-vdW": -2.7, "spread": "0.39 eV (13%)"}, "vibrations": "calculated", "desorption": {"log10_prefactor_per_second_at_250_C": 17.4, "log10_rate_constant_per_second": {"r²SCAN+rVV10": [-18.1, -11.3, -6.7], "rev-vdW-DF2": [-14.0, -8.0, -3.9], "optB88-vdW": [-13.5, -7.6, -3.6], "spread": [4.6, 3.7, 3.1]}}}, "fastest_reaction_by_r²SCAN+rVV10_at_250_C": {"equation": "HfCl₄ → HfCl₃* + Cl*", "doubts": ["Some of these results are doubtful; see the notes after them."], "sort": "scission of its Hf–Cl bond", "lengths_at_its_top_Å": {"Hf–Cl, parting": 3.27}, "bader_charge_of_the_gas's_atoms_at_its_end_e": -1.16, "reaction_energy_eV": {"rev-vdW-DF2": -2.66, "optB88-vdW": -2.48}, "vibrations": "calculated", "log10_prefactor_per_second_at_250_C": 12.2, "notes_on_the_results": {"doubts": ["By r²SCAN+rVV10 at 250 °C its product mostly falls back, so its rate rests on the assumed further step, and would be higher if that is quicker, as when its parts move apart on the metal or one of them desorbs."]}}}, "Si₃N₄": {"cell": "1.16 nm², 105 atoms before the gas, 1×1 k-points and 510 eV", "whole_molecule": {"held_by": "2 bonds between its Hf and the face's N and 1 hydrogen bond between its Cl and the face's H", "shortest_distances_Å": {"its Hf to the face's N": 2.32, "its Cl to the face's H": 2.37}, "its_most_stretched_bond": "Hf–Cl, by 7%", "bader_charge_of_the_bound_molecule_e": -0.2, "binding_energy_eV": {"r²SCAN+rVV10": -2.08, "rev-vdW-DF2": -1.84, "optB88-vdW": -2.03, "HSE06-D3(BJ)": -2.35, "ωB97M-V": -2.29, "spread": "0.51 eV (25%)"}, "vibrations": "calculated", "desorption": {"log10_prefactor_per_second_at_250_C": 17.7, "log10_rate_constant_per_second": {"r²SCAN+rVV10": [-5.6, -1.1, 1.9], "rev-vdW-DF2": [-2.8, 1.1, 3.8], "optB88-vdW": [-5.0, -0.7, 2.3], "HSE06-D3(BJ)": [-8.9, -3.8, -0.3], "ωB97M-V": [-8.2, -3.2, 0.1], "spread": [6.1, 4.9, 4.1]}}}, "fastest_reaction_by_r²SCAN+rVV10_at_250_C": {"equation": "N–H* + HfCl₄ → N–HfCl₃* + HCl", "sort": "exchange of its Cl with the face's N–H", "lengths_at_its_top_Å": {"N–H, parting": 1.52, "Hf–Cl, parting": 4.18, "Hf–N, forming": 2.13}, "reaction_energy_with_the_by_product_in_the_gas_eV": {"r²SCAN+rVV10": -0.81, "rev-vdW-DF2": -0.64, "optB88-vdW": -0.76, "HSE06-D3(BJ)": -1.02, "ωB97M-V": -0.99, "spread": "0.38 eV (47%)"}, "desorption_barrier_of_the_by_product_eV": {"r²SCAN+rVV10": 0.48, "rev-vdW-DF2": 0.44, "optB88-vdW": 0.48, "HSE06-D3(BJ)": 0.49, "ωB97M-V": 0.37, "spread": "0.12 eV (25%)"}, "vibrations": "calculated", "log10_prefactor_per_second_at_250_C": 12.0}}}, "inhibitor_on_the_clean_surfaces": {"W(110)": {"cell": "1.13 nm², 64 atoms before the gas, 3×3 k-points and 510 eV", "whole_molecule": {"held_by": "2 bonds between its S and the face's W", "shortest_distances_Å": {"its S to the face's W": 2.42}, "bader_charge_of_the_bound_molecule_e": -0.22, "binding_energy_eV": {"r²SCAN+rVV10": -2.16, "rev-vdW-DF2": -1.87, "optB88-vdW": -1.83, "spread": "0.33 eV (15%)"}, "vibrations": "calculated", "desorption": {"log10_prefactor_per_second_at_250_C": 18.3, "log10_rate_constant_per_second": {"r²SCAN+rVV10": [-6.5, -1.8, 1.4], "rev-vdW-DF2": [-3.0, 1.1, 3.8], "optB88-vdW": [-2.5, 1.5, 4.2], "spread": [4.0, 3.3, 2.8]}}}, "fastest_reaction_by_r²SCAN+rVV10_at_250_C": {"equation": "BuSH → SBu* + H*, by S–H scission", "doubts": ["Some of these results are doubtful; see the notes after them."], "sort": "scission of its S–H bond", "bader_charge_of_the_gas's_atoms_at_its_end_e": -1.09, "vibrations": "calculated", "notes_on_the_results": {"doubts": ["No barrier was found on the path to its product, so its rate is an upper limit."]}}, "other_reactions": [{"equation": "BuSH → C₄H₉* + S* + H*, in which further bonds part too", "doubts": ["Some of these results are doubtful; see the notes after them."], "notes_on_the_results": {"doubts": ["Bonds other than its own changed too, and the energies include that.", "A path with a saddle 0.62 eV lower was passed over, for its poorer product or its other stages.", "Its reaction energy is that of a lower form of the product, to which no way was calculated."]}}]}, "Si₃N₄": {"cell": "1.16 nm², 105 atoms before the gas, 1×1 k-points and 510 eV", "whole_molecule": {"held_by": "1 hydrogen bond between its H and the face's N and 1 hydrogen bond between its S and the face's H", "shortest_distances_Å": {"its H to the face's N": 2.03, "its S to the face's H": 2.5}, "bader_charge_of_the_bound_molecule_e": -0.04, "binding_energy_eV": {"r²SCAN+rVV10": -0.77, "rev-vdW-DF2": -0.71, "optB88-vdW": -0.87, "HSE06-D3(BJ)": -0.88, "ωB97M-V": -0.77, "spread": "0.17 eV (22%)"}, "vibrations": "calculated", "desorption": {"log10_prefactor_per_second_at_250_C": 17.4, "log10_rate_constant_per_second": {"r²SCAN+rVV10": [9.4, 10.9, 11.9], "rev-vdW-DF2": [10.1, 11.5, 12.4], "optB88-vdW": [8.2, 9.9, 11.1], "HSE06-D3(BJ)": [8.0, 9.8, 11.0], "ωB97M-V": [9.4, 10.9, 11.9], "spread": [2.1, 1.7, 1.4]}}}, "fastest_reaction_by_r²SCAN+rVV10_at_250_C": {"equation": "NH₂* + BuSH → SBu* + NH₃", "sort": "condensation of its S–H with the face's N–H group", "lengths_at_its_top_Å": {"S–H, parting": 2.42, "H–N, forming": 1.02, "Si–S, forming": 2.84}, "reaction_energy_with_the_by_product_in_the_gas_eV": {"r²SCAN+rVV10": -0.19, "rev-vdW-DF2": -0.22, "optB88-vdW": -0.29, "HSE06-D3(BJ)": -0.34, "ωB97M-V": -0.2, "spread": "0.15 eV (79%)"}, "the_same_with_the_product_settled_to_a_lower_form_which_the_rates_do_not_use_eV": {"r²SCAN+rVV10": -0.32, "rev-vdW-DF2": -0.33, "optB88-vdW": -0.42, "HSE06-D3(BJ)": -0.46, "ωB97M-V": -0.36, "spread": "0.14 eV (44%)"}, "desorption_barrier_of_the_by_product_eV": {"r²SCAN+rVV10": 0.54, "rev-vdW-DF2": 0.51, "optB88-vdW": 0.57, "HSE06-D3(BJ)": 0.56, "ωB97M-V": 0.55, "spread": "0.06 eV (11%)"}, "vibrations": "calculated", "log10_prefactor_per_second_at_250_C": 11.6}, "other_reactions": [{"equation": "BuSH → SBu* + H*, by S–H scission, opening one of the face's Si–N bonds", "notes_on_the_results": {"doubts": ["At 250 °C its product mostly falls back."]}}]}}, "inhibitor_layers": {"W(110)": {"form": "a layer of C₄H₉S from BuSH, held by S–W bonds (BuSH → C₄H₉S* + ½ H₂)", "molecules_in_the_cell": 9, "molecules_per_nm2": 6.1, "height_Å": 8.1, "bonds_to_the_face": {"S–W": {"for_each_molecule": 2.9, "mean_Å": 2.48}}, "share_of_the_face_hidden_from_above": 0.99, "widest_opening_from_above_Å": 0.4, "widest_opening_with_one_missing_Å": 3.0, "energy_of_adding_the_first_eV": {"r²SCAN+rVV10": -2.84, "rev-vdW-DF2": -2.58, "optB88-vdW": -2.56, "spread": "0.28 eV (10%)"}, "loss_by_heat": {"equation": "C₄H₉S* → C₄H₉* + S*", "doubts": ["Some of these results are doubtful; see the notes after them."], "vibrations": "calculated and estimated", "notes_on_the_results": {"doubts": ["By r²SCAN+rVV10 at 250 °C its product mostly falls back, so its rate of crossing is an upper limit on its decomposing by this path.", "In C₄H₉S* → C₄H₉* + S* nothing was followed to the gas. Its products were reached by no joined path, and may still lie far above their lowest places. So the molecule may decompose nearly as fast as it crosses that top.", "Its reaction energy is that of a lower form of the product, to which no way was calculated.", "The layer is crowded, in that its weakest molecule gains 0.6 eV less than a lone one in r²SCAN+rVV10. Any one molecule's loss can relieve that, so a fast loss may only thin the layer."]}}, "loss_by_H₂O": {"equation": "C₄H₉S* + H₂O → BuSH + OH*", "doubts": ["Some of these results are doubtful; see the notes after them."], "note": "In r²SCAN+rVV10 its top is crossed far faster than this, and the rate is set by the escape of what leaves.", "vibrations": "calculated", "notes_on_the_results": {"doubts": ["This is of H₂O's binding. The face has rearranged under the bound molecule, in that 1 of its W–S bonds parted. The binding includes that, and no barrier to it was searched for.", "The layer is crowded, in that its weakest molecule gains 0.6 eV less than a lone one in r²SCAN+rVV10. Any one molecule's loss can relieve that, so a fast loss may only thin the layer."]}}}, "Si₃N₄": {"height_Å": 4.0, "bonds_to_the_face": {"S–Si": {"for_each_molecule": 1.0, "mean_Å": 2.16}}, "share_of_the_face_hidden_from_above": 0.75, "widest_opening_with_one_missing_Å": 5.9, "face's_protons_left_in_the_cell": {"N–H": 9}, "energy_of_adding_the_first_eV": {"r²SCAN+rVV10": -0.42, "rev-vdW-DF2": -0.42, "optB88-vdW": -0.54, "HSE06-D3(BJ)": -0.61, "ωB97M-V": -0.45, "spread": "0.19 eV (45%)"}, "notes_on_the_results": {"doubts": ["By r²SCAN+rVV10 this form wouldn't be taken up in 100 s at 100 Pa and then stay for a second, between 100 and 300 °C, so the layer may not form."]}}}, "precursor_on_a_full_layer": {"W(110)": {"note": "These take the layer as given, though r²SCAN+rVV10 doesn't show it to stay at 150 or 250 or 350 °C.", "cell": "1.48 nm², with 210 atoms in the slab and its layer, 2×2 k-points and a cutoff of 510 eV", "whole_molecule": {"held_by": "no bond or hydrogen bond, going by distances", "shortest_distances_Å": {"its Hf to an inhibitor's H": 2.95}, "height_of_its_Hf_above_the_undisturbed_layer's_highest_heavy_atom_Å": 3.6, "bader_charge_of_the_bound_molecule_e": -0.07, "binding_energy_eV": {"r²SCAN+rVV10": -0.31, "rev-vdW-DF2": -0.28, "optB88-vdW": -0.43, "spread": "0.15 eV (48%)"}, "vibrations": "estimated", "desorption": {"log10_rate_constant_per_second": {"r²SCAN+rVV10": ["at once", "at once", "at once"], "rev-vdW-DF2": ["at once", "at once", "at once"], "optB88-vdW": [12.7, "at once", "at once"]}}}}, "Si₃N₄": "It wasn't calculated, since this layer isn't shown to stay at any of these temperatures, by any of the methods."}, "precursor_on_a_layer_with_one_molecule_missing": {"W(110)": {"note": "These take the layer as given, though r²SCAN+rVV10 doesn't show it to stay at 150 or 250 or 350 °C.", "cell": "1.48 nm², with 196 atoms in the slab and its layer, 2×2 k-points and a cutoff of 510 eV", "whole_molecule": {"held_by": "no bond or hydrogen bond, going by distances", "shortest_distances_Å": {"its Hf to an inhibitor's H": 3.09}, "height_of_its_Hf_above_the_undisturbed_layer's_highest_heavy_atom_Å": 1.8, "bader_charge_of_the_bound_molecule_e": -0.08, "binding_energy_eV": {"r²SCAN+rVV10": -0.44, "rev-vdW-DF2": -0.37, "optB88-vdW": -0.59, "spread": "0.22 eV (50%)"}, "vibrations": "estimated", "desorption": {"log10_rate_constant_per_second": {"r²SCAN+rVV10": [12.5, "at once", "at once"], "rev-vdW-DF2": ["at once", "at once", "at once"], "optB88-vdW": [10.8, 11.9, 12.6]}}}, "notes_on_the_results": {"doubts": ["The search met a form of the layer that lies 0.20 eV below the one that it was given, and its energies count from that."]}}, "Si₃N₄": "It wasn't calculated, since this layer isn't shown to stay at any of these temperatures, by any of the methods."}, "comparison": {"about": "These are calculated steps on ideal slabs, and no forecast of whether or where a film grows, even where the methods agree. A rule that we built on such steps called 22 of 50 published cases of selective deposition rightly (44%), where always saying “no selectivity” gets 25. What follows comes from the same states as the rates above. The precursor's uptake is how often an empty site gains it for at least a second. Where the bound molecule stays that long, every collision is assumed to count, less any that a calculated saddle before that state turns back. Otherwise it's the collisions times the chance of its likeliest reaction that leaves its central atom there. It has a range where a product can fall back or carry that atom off, or where the whole molecule, if it ignored its neighbours, would fill most sites but leaves within a second, as the further step that uses that state up takes a second or no time. Where r²SCAN+rVV10 has a by-product leave within that second, its calculated exit is the further step, and gives no range. By our own criterion the inhibitor stays where a lone molecule takes the layer's form within 100 s at 100 Pa, and then can't return to the gas within a second. A form that loses an H to a metal, or an acidic one to a bare metallic nitride's N or a metal's adsorbed O (whose hop to the metal is assumed), stays instead unless it's over 0.2 eV uphill in free energy, with that H adsorbed or gone as H₂ at 0.1 Pa, and always where we lack the H's energy. The layer is then taken to be complete, unless heat removes one of its molecules, or takes one over the top of a scission on a metal (other than a β hydrogen's), within a second, which may only thin it, and the precursor then has no rate. Nor has it where a form that wouldn't last crosses such a top, or loses one of two fragments other than H, sooner than it returns to the gas. Otherwise, where no form stays the surface is taken to be clean, though a few molecules may still break there, and where only another form does, whose layer wasn't calculated, the precursor has no rate. A layer is full by our own cut-off on what a further molecule gains, and a missing molecule's site is as it was before the inhibitor came. Further bonds, cross-links and reactions of a molecule's leftover ligands are left out, and only a few sorts of loss were searched. A form that has given off a by-product is assumed not to return, though on a hydroxylated oxide it might, by taking a neighbouring OH's proton.", "the_inhibitor's_fate": {"W(110)": {"r²SCAN+rVV10": ["thins or decomposes", "thins or decomposes", "thins or decomposes"], "rev-vdW-DF2": ["thins or decomposes", "thins or decomposes", "thins or decomposes"], "optB88-vdW": ["thins or decomposes", "thins or decomposes", "thins or decomposes"]}, "Si₃N₄": {"r²SCAN+rVV10": ["reacts too slowly to stay", "reacts too slowly to stay", "reacts too slowly to stay"], "rev-vdW-DF2": ["reacts too slowly to stay", "reacts too slowly to stay", "reacts too slowly to stay"], "optB88-vdW": ["reacts too slowly to stay", "reacts too slowly to stay", "reacts too slowly to stay"], "HSE06-D3(BJ)": ["reacts too slowly to stay", "reacts too slowly to stay", "reacts too slowly to stay"], "ωB97M-V": ["reacts too slowly to stay", "reacts too slowly to stay", "reacts too slowly to stay"]}}, "log10_of_the_precursor's_uptake_on_W(110)_over_that_on_Si₃N₄": {"without the inhibitor": {"r²SCAN+rVV10": [0.0, 0.0, 0.0], "rev-vdW-DF2": [0.0, 0.0, 0.0], "optB88-vdW": [0.0, 0.0, 0.0], "spread": [0.0, 0.0, 0.0]}}, "at_250_C": {"without the inhibitor": "By r²SCAN+rVV10, on W(110) the precursor binds by 3.1 eV and stays, and is assumed to be taken up at every collision, which is an upper limit, as any barrier on its way in is left out. On Si₃N₄ the precursor binds by 2.1 eV and stays, and is assumed to be taken up at every collision, which is an upper limit, as any barrier on its way in is left out. Its calculated uptake is within tenfold on the two by all 3 methods. It's over 1 s⁻¹ on both by all 3 methods."}}}